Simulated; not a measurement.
{"formula": "CaPd2", "space_group": "Fd-3m", "property": "phonon-limited electrical resistivity", "method": {"name": "Harmonic phonons and their coupling to the electrons by linear response in r²SCAN, without spin–orbit coupling, and then the Boltzmann equation, whose result our own script scales to the converged plasma energy", "program": "dft", "known_error": "In our tests it gave 0.35 to 1.6 times the measured resistivities of 37 compounds, and typically 0.85 times."}, "notes": ["The mesh of phonons stands for a supercell 13 Å wide. The electrons' smearing of 0.4 eV, with which the phonons were calculated, can hide a weak charge-density wave. For the sums over the Fermi surface, the phonons and their coupling were interpolated onto a much denser mesh.", "The wire is a square one along an edge of the cubic cell, whose walls scatter every electron diffusely. Wires in other directions may differ: in our two tests on cubic metals, they gave up to 7% more in NiAl, and about twice as much in ReO₃.", "In our tests on 20 superconductors, λ in r²SCAN was typically 1.5 times the value inferred from experiment."], "caution": "Some of these results are doubtful; see the notes after them.", "values": {"resistivity_300K_microohm_cm": 20, "resistivity_rise_300K_percent_per_K": 0.35, "resistivity_77K_microohm_cm": 4.1, "resistivity_of_8nm_wire_along_best_of_three_axes_300K_microohm_cm": 42, "current_weighted_mean_free_path_300K_nm": 8.8, "drude_lifetime_300K_fs": 16, "electronic_thermal_conductivity_by_wiedemann_franz_300K_W_per_m_K": 36, "plasma_energy_eV": 3.8, "root_mean_square_fermi_speed_1e6_m_per_s": 0.41, "states_of_both_spins_at_fermi_level_per_eV_per_atom": 0.63, "electron_phonon_coupling_lambda": 0.23, "transport_electron_phonon_coupling": 0.31, "phonon_energy_below_which_half_of_the_transport_coupling_lies_meV": 10, "phonon_energy_below_which_half_of_the_resistivity_at_77K_lies_meV": 9.4}, "structure": {"origin_choice": 2, "cell": {"a": 7.668}, "sites": [["Ca", "8a", 0.125, 0.125, 0.125], ["Pd", "16d", 0.5, 0.5, 0.5]], "relaxed_in": "r²SCAN", "starting_structure": "a calculated one from the Materials Project"}, "ground_state": {"method": "r²SCAN", "program": "dft", "energy_above_hull_meV_per_atom": 0, "magnetic_order": "none"}, "notes_on_the_results": {"notes": ["The density of states is averaged over much less than 0.1 eV, and a mean over that range differs from it.", "In μΩ cm, the resistivity is 1207 times the transport coupling, λ_tr, over the square of the plasma energy in eV, times 0.98 for how fully 300 K excites the phonons, and times 0.82 for the rest: the current favours the states that scatter least, and the bands change within kT of the Fermi level. The rise with temperature and the value at 77 K are by Ziman's formula, which at 77 K lay 10 to 80% above the full Boltzmann equation in our tests.", "The mean free path isn't scaled to the converged plasma energy, and its convergence with the mesh for the Fermi surface wasn't checked. With an eighth of the points on the mesh for the Fermi surface, the resistivity comes out 2% lower, and the wire's differs by 1%. The density of states on the mesh for the Fermi surface is 3% above the converged one, so λ is probably about as much too high. The figure that is given for the states at the Fermi level is the converged one, and not the mesh's. There were 2 runs, in which the phonons' mesh, the k-points and the Fermi surface's mesh stood for supercells of the following widths. At 13, 40 and 106 Å, the Fermi surface wasn't well resolved, and λ was 0.24. The run at 13, 40 and 159 Å gave this result. The phonons' own mesh wasn't refined. At q = (0.5, 0.5, 0.5) in the reciprocal axes of the cell that is given, where a distortion would double the primitive cell, the phonons are merely interpolated, so an instability there could be missed.", "The Fermi level lies on a narrow peak, where the density of states is 32% above its mean over about 0.2 eV either way. The smeared phonons don't feel that peak, and scattering would wash it out, so λ may be too high.", "The remaining notes are on the crystal's structure and ground state.", "Learned potentials relaxed some other structures of this formula and put them higher, and DFT didn't calculate them, so one may still be lower."]}, "run_times": {"this_property": ["r²SCAN single point, 2 runs (6 atoms): 7 s (5×5×5 k-mesh) and 8 s (9×9×9 k-mesh) on 4 vCPUs (AMD EPYC).", "r²SCAN relaxation (6 atoms, 7×7×7 k-mesh, 2 steps): 5 s on 4 vCPUs (AMD EPYC).", "r²SCAN DFPT electron–phonon coupling with its ground state, Boltzmann resistivity and Eliashberg equations (6 atoms, 432 k-points, 16-point q-mesh, 8,192-point fine k- and q-mesh): 24 min on 16 vCPUs (AMD EPYC).", "r²SCAN DFPT electron–phonon coupling with its ground state, Boltzmann resistivity and Eliashberg equations (6 atoms, 432 k-points, 16-point q-mesh, 27,648-point fine k- and q-mesh): 20 min on 60 vCPUs (Intel Xeon).", "Together these used 27 vCPU-hours."]}}